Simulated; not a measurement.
{"formula": "NbVMoRu", "space_group": "F-43m", "property": "Bader charges", "method": {"name": "r²SCAN, with Bader's analysis of the density", "program": "our DFT code", "known_error": "In our tests on over 100 crystals, our DFT code's and VASP's mean charges of an element differed by 0.01 e in the median, and by about 0.3 e at most, in perchlorates, where our DFT code's match a calculation with all the electrons."}, "notes": ["A Bader charge is not an oxidation state: in a salt it's usually smaller, and in an alloy it also counts how the atoms share the space.", "Our own script averages the atoms' charges, and gives any maximum of the density on a bond between two like atoms of a non-metal or metalloid to those atoms.", "Electrons between the atoms, as in an electride, count as an atom's unless the density has a maximum there."], "values": {"mean_charges_e": {"Nb": 0.93, "V": 0.93, "Mo": -0.46, "Ru": -1.4}, "mean_basin_volumes_Å3": {"Nb": 13.3, "V": 10.4, "Mo": 17.2, "Ru": 19.1}}, "structure": {"cell": {"a": 6.213}, "sites": [["Nb", "4a", 0, 0, 0], ["V", "4b", 0.5, 0.5, 0.5], ["Mo", "4c", 0.25, 0.25, 0.25], ["Ru", "4d", 0.75, 0.75, 0.75]], "relaxed_in": "r²SCAN", "starting_structure": "a calculated one from the Alexandria database"}, "ground_state": {"method": "r²SCAN", "program": "our DFT code", "energy_above_hull_meV_per_atom": 39, "magnetic_order": "none"}, "run_times": {"this_property": ["Our DFT code, r²SCAN single point with Bader charges (4 atoms, 15×15×15 k-mesh): 14 s on 4 vCPUs (AMD EPYC)."]}}